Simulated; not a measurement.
{"formula": "Ni3FeTe4", "space_group": "P-43m", "property": "plasma frequency and Fermi velocity", "method": {"name": "r²SCAN", "program": "The DFT code and BoltzTraP2 26.3.1", "known_error": "In our tests on 28 metals, its plasma frequencies missed the measured ones by 13% in the median and were mostly too high, most of all in the magnets Fe and FeSn, at 1.7 and 2.6 times the measured."}, "notes": ["BoltzTraP2 interpolated the bands from 164 irreducible k-points. The sums over the Fermi surface are at 300 K, without spin–orbit coupling, averaged over magnetic domains. The plasma frequency is Drude's, unscreened. All electrons are taken to have one mean free path λ, which isn't calculated. Correlations that make electrons heavier are left out.", "These are the figures of the magnetic order that is given, and can change much with that order.", "The remaining notes are on the crystal's structure and ground state.", "r²SCAN can give a metal moments that are too large, or that the real one lacks, and can choose the wrong order."], "caution": "The crystal's structure or ground state is in some doubt; see the notes after the results.", "structure": {"cell": {"a": 5.661}, "sites": [["Ni", "3c", 0, 0.5, 0.5], ["Fe", "1b", 0.5, 0.5, 0.5], ["Te", "4e", 0.2399, 0.2399, 0.2399]], "relaxed_in": "r²SCAN", "starting_structure": "a calculated one from the Alexandria database"}, "values": {"plasma_frequency_eV": 2.2, "rms_fermi_velocity_1e5_m_per_s": 2.63, "resistivity_times_mean_free_path_1e-16_ohm_m2": 29.3}, "ground_state": {"method": "r²SCAN", "program": "dft", "energy_above_hull_meV_per_atom": 66, "magnetic_order": "antiferromagnetic"}, "notes_on_the_results": {"notes": ["On their own k-mesh, these sums have 0.60 states per eV and atom at the Fermi level.", "The remaining notes are on the crystal's structure and ground state.", "In its magnetic order, a distortion strains the crystal by up to 1.7%, which is averaged out in the structure that is given."]}, "run_times": {"this_property": ["r²SCAN single point with band energies, 5 runs (16 atoms, 250 k-points, spin-polarised): from 29 s (bands at 30 k-points) to 3.1 min (bands at 320 k-points) on 16 vCPUs (AMD EPYC), summing to 8.2 min.", "BoltzTraP2, band interpolation and Boltzmann transport, 3 runs (16 atoms, 18 bands): from 3 s (30 irreducible k-points) to 4 s (164 irreducible k-points) on 4 vCPUs (Intel Xeon), summing to 10 s.", "Together these used 2.2 vCPU-hours."]}}